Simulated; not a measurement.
{"fragment": "Al(C2H5)", "formula": "AlC2H5", "face": "Al₃Sc(111)", "about": "Part of a network of reactions for the thermal atomic layer deposition of Al3Sc on itself. The slab was cut from the crystal at rev-vdW-DF2's lattice (a = 4.094 Å), and is 7.3 Å thick, with its lowest 50% of atoms held and Al and Sc outermost. In rev-vdW-DF2 it had the lowest surface energy of 9 endings of 5 low-index faces that aren't polar, each in its smallest cell, at chemical potentials midway between those of the film's equilibria with its two neighbouring solids. In rev-vdW-DF2's tests of this slab with Cl, CO and an adatom, a finer k-mesh than the energies' moved an energy of adsorption by up to 0.03 eV (2.3%), a wider cell (where the site was the same) by 0.04 eV (2.8%), and more held layers by 0.11 eV (7.6%), where the percentages are of those energies' mean size.", "method": "Plane-wave PAW DFT. rev-vdW-DF2 made the structures and vibrations, from starts that learned potentials proposed, and r²SCAN+rVV10, optB88-vdW and RPBE are single points on those structures. optB88-vdW is close kin to rev-vdW-DF2, so their agreement shows little, and RPBE has no dispersion, so it binds large fragments too weakly. A star marks what is adsorbed. Each fragment is alone in its cell on a clean face, where a film that grows is crowded and rough. Energies are electronic, with no zero-point energy unless they say so. The slab is Al48Sc16, with its lowest 32 atoms held, in a cell of 1.16 nm² by 25 Å, with a dipole correction. Its k-mesh is 2×2 shifted for structures and 3×3 shifted for energies, which are extrapolated from a Gaussian smearing of 0.2 eV. Each energy had a search for lower electronic states. rev-vdW-DF2's also tested for a magnet, and the other methods have spin only where it found one. Free molecules and solids were relaxed in rev-vdW-DF2 too, in cells and meshes of their own, and each method has one cutoff for them and the slab. Atoms count as bonded within 1.22 times the sum of their covalent radii plus 0.1 Å, and hollows of different stacking aren't told apart. Wavenumbers are with the slab held still, so by the reduced mass the stretch of a bond to one of its atoms is too low, by up to about half where that atom is much the lighter.", "search": "The learned potential PET-MAD relaxed 112 starts, which were made by docking it at random sites. It then tried 64 changes to the lowest. Another learned potential relaxed 144 more starts. DFT relaxed 5 of the proposed structures.", "known_errors": ["Against 9 binding energies of H, O and small molecules on Ru, Rh and Ir, derived from measurements, the mean absolute error was 0.33 eV (29% of the mean size) in rev-vdW-DF2, 0.49 (43%) in r²SCAN+rVV10, 0.33 (29%) in optB88-vdW and 0.29 (25%) in RPBE. In rev-vdW-DF2, all of them were too strong. RPBE's error is mostly that of NH₃ and two alkanes, which it binds too weakly or not at all. In rev-vdW-DF2, 7 differences between them of over 0.2 eV (0.61 on average) were 25% off, and 100% had the right sign. So rev-vdW-DF2 missed our pass mark (0.2 eV and 25%, with differences under 50% off and 85% right in sign). Trends between faces are barely tested. No measured case had a halogen, a precursor or a large ligand, or was on Mo or a compound.", "In all 26 whole reactions that were checked against tabulated enthalpies (of metal halides, carbonyls and RuO₄), all four methods put the way from the gaseous precursor to the film too far uphill, by a mean 1.6 to 1.9 eV a molecule (47% to 57% of the mean size). Their spread doesn't show this error, and how it's shared among the steps is unknown.", "A random 75 early fragments were searched again, about three times as hard and from another seed. In rev-vdW-DF2 that found a state over 0.1 eV lower (3% of a mean formation energy) in 6 of them, by at most 0.8 eV. The larger ones among them had had about 50 to 65 starts on PET-MAD, where later ones have 112."], "first_starts_that_became_something_else_on_PET-MAD": {"Al* + C2H5*": 1}, "formation_energy_eV": {"reaction": "Al(solid) + 2 CH4(g) → Al(C2H5)* + 1.5 H2(g)", "rev-vdW-DF2": 0.79, "r²SCAN+rVV10": 0.85, "optB88-vdW": 0.66, "RPBE": 1.22, "range": "0.56 eV, 64% of their mean size (0.19 eV without RPBE)", "signs": "agree"}, "in_rev-vdW-DF2": {"bonded": "Al to 3 Al", "bonds_to_the_slab_Å": {"Al1–Al(s)": [2.58, 2.6, 2.6]}, "own_bonds_Å": {"Al1–C2": 1.98, "C2–H3": 1.1, "C2–H4": 1.1, "C2–C5": 1.54, "C5–H6": 1.1, "C5–H7": 1.1, "C5–H8": 1.1}, "bader_charge_e": 0.41, "bader_charges_e": {"Al1": 1.09, "C2": -0.66, "H3": -0.01, "H4": -0.01, "C5": 0.03, "H6": -0.02, "H7": -0.02, "H8": -0.01}, "work_function_eV": {"clean": 4.43, "with_it": 4.26}, "largest_move_of_a_slab_atom_Å": 0.23, "wavenumbers_cm-1": "44 46 77 130 152 195 226 276 594 600 899 930 977 1154 1209 1363 1395 1446 1452 2918 2929 2964 2975 2986", "poses_and_their_eV_above_it_on_the_structures_mesh": [["Al to 3 Al", 0.0], ["Al to 3 Al", 0.02]], "structure_Å": "Al1 0.00 0.00 1.71; C2 0.22 0.13 3.68; H3 -0.66 0.65 4.09; H4 0.21 -0.89 4.10; C5 1.52 0.85 4.06; H6 1.54 1.88 3.67; H7 2.41 0.34 3.67; H8 1.64 0.92 5.16; Al(s) 0.01 1.84 -0.11; Al(s) 1.62 -0.92 -0.11; Al(s) -1.60 -0.92 -0.10"}, "run_times": ["a search for a fragment's poses with the learned potential PET-MAD (72 atoms): 541 s on 16 vCPUs (AMD EPYC).", "relaxations with a learned potential, and not DFT (72 atoms): 16 s on one shared H100.", "rev-vdW-DF2 relaxation of a slab, 6 runs (64 to 72 atoms): 17 to 211 s each on 16 vCPUs (AMD EPYC).", "rev-vdW-DF2 single point on a slab, with a search for lower electronic states, 3 runs (64 to 72 atoms): 14 to 182 s each on 16 vCPUs (AMD EPYC).", "r²SCAN+rVV10 single point on a slab, with a search for lower electronic states, 2 runs (64 to 72 atoms): 59 to 93 s each on 16 vCPUs (AMD EPYC).", "optB88-vdW single point on a slab, with a search for lower electronic states, 2 runs (64 to 72 atoms): 23 to 50 s each on 16 vCPUs (AMD EPYC).", "RPBE single point on a slab, with a search for lower electronic states, 2 runs (64 to 72 atoms): 12 to 32 s each on 16 vCPUs (AMD EPYC).", "rev-vdW-DF2 force constants of an adsorbate by finite differences in the DFT code, 2 runs (72 atoms): 343 to 344 s each on 16 vCPUs (AMD EPYC)."]}